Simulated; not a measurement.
{"formula": "NaNbN2", "space_group": "R-3m", "property": "Seebeck coefficient against doping and temperature", "of": {"carriers": "electrons"}, "method": {"name": "Boltzmann equation at a constant relaxation time, on r²SCAN's bands with spin–orbit coupling", "program": "The DFT code and BoltzTraP2 26.3.1", "known_error": "In our only tests with gaps over 1 eV in r²SCAN, on three oxides and TiCoSb, whose gaps reach 2.2 eV, it fell short of all 14 measured coefficients, typically by a third."}, "notes": ["Each mass is that of one parabolic band with as many electrons and the same conductivity or Seebeck coefficient.", "The values without an axis are for grains of all orientations side by side.", "While one sign of carrier conducts, the coefficient depends on how the relaxation time changes with energy, and not on its length. The second set of values has scattering in proportion to the density of states, which in doped crystals missed measurements by more, nearly always falling short, and sometimes had the wrong sign.", "Doping only moves the Fermi level in the static crystal's bands, which is crude at 10²¹ per cm³. Phonon drag and polarons are left out, and whether the crystal can be so doped or so heated isn't calculated.", "The remaining notes are on the crystal's structure and ground state.", "A real form can lie above another if it is made at high pressure or temperature. DFT can also misrank two forms, as r²SCAN puts rutile above anatase, and hcp Co above bcc.", "The gap in r²SCAN is typically 20 to 30% too narrow, by our tests."], "caution": "Some of these results are doubtful; see the notes after them.", "structure": {"cell": {"a": 3.126, "c": 16.883}, "sites": [["Na", "3a", 0, 0, 0], ["Nb", "3b", 0, 0, 0.5], ["N", "6c", 0, 0, 0.2312]], "relaxed_in": "r²SCAN", "starting_structure": "a calculated one from the Materials Project"}, "values": {"net_doping_per_cm3": [1e+18, 1e+19, 1e+20, 1e+21], "seebeck_coefficient_microvolt_per_K": {"300 K": [-554, -357, -172, -57], "600 K": [-656, -458, -266, -119], "900 K": [-716, -531, -337, -171]}, "seebeck_coefficient_with_scattering_by_density_of_states_microvolt_per_K": {"300 K": [-502, -306, -126, -18], "600 K": [-590, -392, -200, -46], "900 K": [-631, -447, -252, -82]}, "seebeck_coefficient_by_axis_microvolt_per_K": {"a": {"300 K": [-554, -357, -172, -58], "600 K": [-657, -460, -268, -123], "900 K": [-718, -535, -341, -177]}, "c": {"300 K": [-553, -356, -172, -52], "600 K": [-649, -451, -258, -101], "900 K": [-705, -511, -316, -142]}}, "conductivity_over_relaxation_time_1e18_per_ohm_m_s": {"300 K": [0.041, 0.41, 4.0, 33], "600 K": [0.037, 0.37, 3.6, 32], "900 K": [0.034, 0.34, 3.3, 30]}, "conductivity_over_relaxation_time_by_axis_1e18_per_ohm_m_s": {"a": {"300 K": [0.049, 0.49, 4.7, 40], "600 K": [0.045, 0.45, 4.4, 39], "900 K": [0.042, 0.41, 4.1, 38]}, "c": {"300 K": [0.024, 0.24, 2.4, 19], "600 K": [0.022, 0.22, 2.1, 18], "900 K": [0.019, 0.19, 1.8, 15]}}, "undoped_seebeck_coefficient_microvolt_per_K": {"600 K": 284, "900 K": 146}, "undoped_seebeck_coefficient_with_scattering_by_density_of_states_microvolt_per_K": {"600 K": 437, "900 K": 200}, "undoped_seebeck_coefficient_by_axis_microvolt_per_K": {"a": {"600 K": 400, "900 K": 211}, "c": {"600 K": -889, "900 K": -398}}, "undoped_conductivity_over_relaxation_time_1e18_per_ohm_m_s": {"600 K": 4.2e-05, "900 K": 0.0056}, "undoped_conductivity_over_relaxation_time_by_axis_1e18_per_ohm_m_s": {"a": {"600 K": 5.8e-05, "900 K": 0.0074}, "c": {"600 K": 1.1e-05, "900 K": 0.0018}}, "undoped_carriers_of_each_sign_per_cm3": {"600 K": 440000000000000.0, "900 K": 7e+16}, "fermi_level_above_the_conduction_band_bottom_eV": {"300 K": [-0.1, -0.04, 0.03, 0.2], "600 K": [-0.26, -0.14, -0.01, 0.18], "900 K": [-0.45, -0.27, -0.09, 0.14]}, "conductivity_mass_in_electron_masses": {"300 K": [0.69, 0.69, 0.71, 0.85], "600 K": [0.76, 0.76, 0.77, 0.88], "900 K": [0.84, 0.84, 0.85, 0.93]}, "seebeck_mass_in_electron_masses": {"300 K": [1.6, 1.6, 1.6, 1.9], "600 K": [1.8, 1.8, 1.8, 2.2], "900 K": [2.1, 2.1, 2.1, 2.5]}, "highest_power_factor_over_relaxation_time_1e10_W_per_m_K2_s": {"300 K": 12, "600 K": 46, "900 K": 89}, "doping_at_that_power_factor_per_cm3": {"300 K": 2e+20, "600 K": 1e+21, "900 K": 1e+21}, "seebeck_coefficient_at_that_power_factor_microvolt_per_K": {"300 K": -131, "600 K": -119, "900 K": -171}, "gap_of_these_bands_eV": 1.3}, "ground_state": {"method": "r²SCAN", "program": "dft", "energy_above_hull_meV_per_atom": 12, "magnetic_order": "none"}, "notes_on_the_results": {"notes": ["The undoped crystal's own electrons and holes change the coefficient by 10 μV/K or more up to 10¹⁸ per cm³ at 900 K, and the second set's often at heavier doping and lower temperature too. Those values hang on the gap, and on giving electrons and holes the same relaxation time. r²SCAN usually makes a gap too narrow. HSE06 gives these bands a gap of 1.88 eV.", "The bands have a gap of 1.30 eV, against a gap of 1.32 eV without spin–orbit coupling.", "Within 0.3 eV of their bottom, the conduction bands have minima at the zone-boundary point k = (0, 0.5, 1) (3 valleys) and at Γ (one valley, shared by 2 bands, 0.27 eV higher). Here k is in the reciprocal axes of the conventional cell. Valleys with a barrier of under 15 meV between them count as one. Where two bands cross, the interpolation can make the crossing look like a valley.", "The sums count the calculated bands' states within 1.2 eV of the band edges, with BoltzTraP2's limit on the Fermi function's argument (fd._FD_XMAX) set to 60. For the second set, our script finds the mean squared velocity at each energy in bins of 0.005 meV, on up to eight randomly shifted k-meshes.", "BoltzTraP2 interpolated the bands from 309 k-points that symmetry leaves distinct, and misses further points near the edges by about 2 meV. As a check, the sums were repeated with those further points in the interpolation, with other random shifts. That changes the given tables of Seebeck coefficients and conductivities by 1% or less, with a coefficient's size taken as at least 86 μV/K and at most 500.", "The undoped values hang on the gap, and the coefficient above all on the assumption that electrons and holes have the same relaxation time. At 600 and 900 K they hold only for a perfect crystal, since a real one's defects can outnumber so few carriers. At 300 K so few carriers cross the gap that they aren't given.", "The highest power factor is sought among the dopings of 10¹⁷ to 10²¹ per cm³ that give the coefficient the carriers' own sign, and leave the Fermi level within 0.5 eV of the gap. At 600 and 900 K it is still rising at one of those limits.", "The remaining notes are on the crystal's structure and ground state.", "The crystal lies 12 meV per atom above another structure of this formula, one from our own calculations in space group P2/c."]}, "run_times": {"this_property": ["r²SCAN+SOC single point with band energies, 2 runs (4 atoms, 256 k-points): 9 s (bands at 59 k-points) and 10 s (bands at 98 k-points) on 4 vCPUs (AMD EPYC).", "r²SCAN+SOC single point with band energies (4 atoms, 256 k-points, bands at 192 k-points): 5 s on 16 vCPUs (AMD EPYC).", "BoltzTraP2, band interpolation and Boltzmann transport, 2 runs (4 atoms, 5 bands): 16 s (309 irreducible k-points) and 16 s (349 irreducible k-points) on 4 vCPUs (AMD EPYC).", "BoltzTraP2, band interpolation and search for valleys (4 atoms, 5 bands, 309 irreducible k-points): 7 s on 4 vCPUs (AMD EPYC).", "Together these used 5.2 vCPU-minutes."]}}